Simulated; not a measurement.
{"formula": "Ac2NpN2Te2", "space_group": "C2/m", "property": "band gap", "method": {"name": "HSE06, without phonons or spin–orbit coupling", "program": "dft", "known_error": "We have no test on such magnets, and in our tests on four magnetic dioxides of actinides HSE06 missed the measured gap by 0.3 eV on average."}, "notes": ["Whether the gap is direct is judged in the zone of the magnetic cell, which is twice as large as the crystal's primitive cell and folds its bands.", "Spin–orbit coupling, which is left out, splits the 5f bands of neptunium, and may change this gap markedly.", "HSE06 with spin–orbit coupling isn't set up here for magnets.", "The remaining notes are on the crystal's structure and ground state.", "A partly filled 5f shell has several states in r²SCAN, and a calculation can end in one that is up to 0.1 eV per atom above the lowest, with another gap and another ranking of the magnetic orders.", "The ground state's moments on neptunium are the spins alone, without the orbital moments that spin–orbit coupling brings. The real moments on neptunium, and their order, may be quite different, or they may vanish.", "r²SCAN puts the filled 5f levels of neptunium too high and the empty ones too low, so the real gap may be much wider than r²SCAN's.", "The ground state's two gaps alone don't show whether spin–orbit coupling has inverted the bands.", "r²SCAN+rVV10 can choose the wrong magnetic order, or give one to a crystal that really has none."], "values": {"band_gap_eV": 0.97, "gap_type": "direct", "least_direct_gap_eV": 0.97, "band_gap_with_spin_orbit_eV": null}, "structure": {"cell": {"a": 12.685, "b": 4.269, "c": 8.024, "beta": 121.89}, "sites": [["Ac", "4i", 0.1949, 0, 0.759], ["Np", "2a", 0, 0, 0], ["N", "4i", 0.1819, 0, 0.0692], ["Te", "4i", 0.4347, 0, 0.667]], "relaxed_in": "r²SCAN+rVV10", "starting_structure": "a calculated one from the Alexandria database"}, "ground_state": {"method": "r²SCAN+rVV10", "program": "dft", "energy_above_hull_meV_per_atom": 0, "band_gap_eV": 0.25, "band_gap_with_spin_orbit_eV": 0.07, "magnetic_order": "antiferromagnetic"}, "run_times": {"this_property": ["HSE06 single point with band energies, 3 runs (14 atoms, 15 k-points, bands at 5 k-points, spin-polarised): 4.5 to 7.1 min each on 32 vCPUs (AMD EPYC), summing to 18 min.", "PBEsol+U single point, 2 runs (14 atoms, 12 k-points, spin-polarised): 18 to 20 s each on 4 vCPUs (AMD EPYC).", "PBEsol+U search for the lowest filling of the orbitals (14 atoms, 12 k-points, spin-polarised, light settings): 24 s on 4 vCPUs (AMD EPYC).", "Together these used 9.7 vCPU-hours."]}}